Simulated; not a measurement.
{"formula": "NbVMoO6", "space_group": "C2/c", "property": "relaxed structure and formation energy", "method": {"name": "r²SCAN+U (U = 1 eV on V and 2.7 eV on Mo)", "program": "dft", "known_error": "On oxides and halides with a U in our tests, it missed measured formation enthalpies by 0.03 eV per atom and volumes by 1% on average. Its competing phases and elements may have used any of our builds. Put on one zero, their energies agreed within 0.13 meV per atom in nine of ten, but about one magnetic run in fifty ended in another state."}, "notes": ["A learned potential took the relaxation's first steps, and DFT finished it. No distortion of lower symmetry was looked for, except any that an order of spins or orbitals brings, so the crystal may be unstable against one.", "The hull is built from a list of measured and predicted phases of these elements, in the same method. Most of those were relaxed by a learned potential and then loosely by DFT, which in a few left the potential's cell as it was.", "The energies of the metals with a U, and of O₂, F₂ and Cl₂, each have a shift that is fitted to measured formation enthalpies.", "A label such as O1 counts that element's sites, in the structure's order.", "Through its 6 O, Nb shares edges with 3 V, and corners with 6 Mo. Through its 6 O, V shares edges with 3 Nb, and corners with 6 Mo. Through its 6 O, Mo shares corners with 6 Nb and 6 V.", "The formation energy is relative to bcc Nb, V's fitted energy, Mo's fitted energy and O₂'s fitted energy.", "Our list of phases has no other structure of this formula, so none was compared.", "The gap in r²SCAN+U may be too narrow, but a U on Mo or W can also open a gap in a crystal that is really a metal.", "r²SCAN+U can choose the wrong magnetic order, or give one to a crystal that really has none.", "With a U, an order of the d orbitals can distort a crystal far more than it really does."], "caution": "Some of these results are doubtful; see the notes after them.", "values": {"formation_energy_eV_per_atom": -2.505, "energy_above_hull_meV_per_atom": 69, "band_gap_eV": 0.21, "gap_is_direct": false, "least_direct_gap_eV": 0.37, "density_g_per_cm3": 5.6, "volume_Å3_per_atom": 11.06, "magnetic_order": "ferromagnetic", "kind_of_order_is_decided_in_this_method": true, "net_moment_μB_per_formula_unit": 4.0, "dimensions_of_bonding": 3, "is_polar": false, "nearest_neighbours_Å": {"Nb–O": 1.94, "V–O": 1.99, "Mo–O": 2.03}, "neighbours": {"Nb": "6 O (2 at 1.94, 2 at 2.00 and 2 at 2.04 Å) [NbO₆ octahedron, angles 83 to 95°]", "V": "6 O (2 at 1.99, 2 at 2.01 and 2 at 2.02 Å) [VO₆ octahedron, angles 86 to 95°]", "Mo": "6 O (4 at 2.03 and 2 at 2.10 Å) [MoO₆ octahedron]", "O1": "1 Nb at 1.94 Å, 1 V at 2.02 Å and 1 Mo at 2.10 Å", "O2": "1 V at 1.99 Å, 1 Mo at 2.03 Å and 1 Nb at 2.04 Å", "O3": "1 Nb at 2.00 Å, 1 V at 2.01 Å and 1 Mo at 2.03 Å"}, "shortest_distances_of_other_pairs_Å": {"Nb–V": 2.85, "Nb–Mo": 3.64, "V–Mo": 3.66}, "lowest_mixture_of_other_formulas": [{"formula": "NbVO4", "space_group": "C2/m", "share_of_atoms": 0.667, "formation_energy_eV_per_atom": -2.834, "structure_is_from": "OQMD"}, {"formula": "MoO2", "space_group": "P4_2/mnm", "share_of_atoms": 0.333, "formation_energy_eV_per_atom": -2.052, "structure_is_from": "the Materials Project"}], "energy_above_that_mixture_meV_per_atom": 69}, "structure": {"cell": {"a": 5.078, "b": 8.718, "c": 8.995, "beta": 91.25}, "sites": [["Nb", "4e", 0, 0.3391, 0.25], ["V", "4e", 0, 0.6665, 0.25], ["Mo", "4a", 0, 0, 0], ["O", "8f", 0.1622, 0.4963, 0.1296], ["O", "8f", 0.1638, 0.1646, 0.1331], ["O", "8f", 0.1647, 0.1667, 0.6292]], "relaxed_in": "r²SCAN+U (U = 1 eV on V and 2.7 eV on Mo)", "before_relaxation": {"source": "a calculated one from the Alexandria database", "space_group": "P-31c", "cell": {"a": 5.131, "c": 9.176}, "sites": [["Nb", "2c", "1/3", "2/3", 0.25], ["V", "2d", "2/3", "1/3", 0.25], ["Mo", "2b", 0, 0, 0], ["O", "12i", 0.004, 0.3339, 0.1309]]}}, "notes_on_the_results": {"notes": ["The crystal's relaxation began in space group P-31c with 18 atoms in the primitive cell, and didn't keep that symmetry.", "The gap depends on the magnetic order: on the k-points of the final runs in r²SCAN+U, an order with opposed spins at +2.1 meV per V or Mo atom has a gap about 0.6 eV wider than the given order's.", "Occupations of the d shells' natural orbitals, out of 1 for each spin, with U = 2.7 eV on Mo and 1 eV on V: V, majority 0.94, 0.91, 0.28, 0.26, 0.19 and minority 0.23, 0.22, 0.10, 0.08 × 2; Mo, majority 0.96 × 2, 0.37, 0.36, 0.33 and minority 0.31, 0.29, 0.18, 0.12 × 2.", "The electrons with a U may settle in several states, and this is the lowest that a search found in this cell. The orbitals with a U have less symmetry than the starting structure, and the atoms were free to follow.", "The band gap is indirect, from a point near k = (0.33, 0, 0.47) to Γ. Both edges of the gap belong to the majority spin. The least direct gap within one spin lies at Γ. Here k is in the reciprocal axes of the conventional cell."]}, "run_times": {"relaxation_and_ground_state": ["The learned potential PET-OMat, first guess at the structure, which DFT may not use (18 atoms): 11 s on 4 vCPUs (AMD EPYC).", "r²SCAN+U single point, 15 runs (18 atoms): from 12 s (60 k-points, light settings) to 30 s (48 k-points, spin-polarised) on 4 vCPUs (AMD EPYC), summing to 5.0 min.", "r²SCAN+U single point, 37 runs (spin-polarised): from 7 s (18 atoms, 80 k-points, light settings) to 6.3 min (72 atoms, 192 k-points) on 16 vCPUs (AMD EPYC), summing to 32 min.", "r²SCAN+U search for the lowest filling of the orbitals, 2 runs (18 atoms, 18 k-points, spin-polarised, light settings): 82 s to 2.4 min each on 4 vCPUs (AMD EPYC).", "r²SCAN+U search for the lowest filling of the orbitals (72 atoms, 4 k-points, spin-polarised, light settings): 48 s on 16 vCPUs (AMD EPYC).", "r²SCAN+U relaxation, 11 runs (spin-polarised): from 18 s (18 atoms, 180 k-points, 2 steps) to 6.3 min (72 atoms, 192 k-points, 2 steps) on 16 vCPUs (AMD EPYC), summing to 24 min.", "r²SCAN+U single point (18 atoms, 144 k-points, light settings): 16 s on 4 vCPUs (AMD EPYC).", "r²SCAN+U single point with band energies, 2 runs (18 atoms, 180 k-points, spin-polarised): 17 s (bands at 16 k-points) and 33 s (bands at 181 k-points) on 16 vCPUs (AMD EPYC).", "Together these used 16 vCPU-hours."]}}